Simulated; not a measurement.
{"formula": "Rh3SnB", "space_group": "P4/mbm", "property": "Bader charges", "method": {"name": "r²SCAN, with Bader's analysis of the density", "program": "our DFT code", "known_error": "In our tests on over 100 crystals, our DFT code's and VASP's mean charges of an element differed by 0.01 e in the median, and by about 0.3 e at most, in perchlorates, where our DFT code's match a calculation with all the electrons."}, "notes": ["A Bader charge is not an oxidation state: in a salt it's usually smaller, and in an alloy it also counts how the atoms share the space.", "Our own script averages the atoms' charges, and gives any maximum of the density on a bond between two like atoms of a non-metal or metalloid to those atoms.", "Electrons between the atoms, as in an electride, count as an atom's unless the density has a maximum there.", "The values leave out spin–orbit coupling."], "values": {"mean_charges_e": {"Rh": -0.31, "Sn": 0.87, "B": 0.06}, "mean_basin_volumes_Å3": {"Rh": 15.8, "Sn": 15.8, "B": 6.3}}, "structure": {"cell": {"a": 5.722, "c": 4.249}, "sites": [["Rh", "2a", 0, 0, 0], ["Rh", "4h", 0.1914, 0.6914, 0.5], ["Sn", "2d", 0, 0.5, 0], ["B", "2b", 0, 0, 0.5]], "relaxed_in": "r²SCAN", "starting_structure": "a calculated one from the Open Quantum Materials Database"}, "ground_state": {"method": "r²SCAN", "program": "our DFT code", "energy_above_hull_meV_per_atom": 0, "magnetic_order": "none"}, "run_times": {"this_property": ["Our DFT code, r²SCAN single point with Bader charges (10 atoms, 576 k-points): 47 s on 4 vCPUs (AMD EPYC)."]}}